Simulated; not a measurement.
{"formula": "Fe4Ni3", "space_group": "I4/mmm", "property": "optical response and colour of a metal", "method": {"name": "r²SCAN", "program": "dft", "known_error": "In our tests on 21 metals, its reflectance near 633 nm missed the measured one by 4 percentage points in the median, but by 19 to 28 in copper, TiN and AuAl₂, and in an earlier test by 38 in VN."}, "notes": ["The spectrum is that of independent particles, without local fields or spin–orbit coupling. The free electrons' damping isn't calculated, but taken as 0.1 eV. The transitions between bands are smeared by 0.1 eV, and their lifetimes, which would smooth peaks and dips, are left out.", "A reflectance is a flat surface's at normal incidence, and the colour is that of its mirror reflection in daylight. They and ε are means over polarisations. The film is free-standing and has that mean ε, and the sunlight is AM1.5G. The sphere is far smaller than the wavelength, and a value for a range is a mean over photon energy.", "These are the figures of the magnetic order that is given, and can change much with that order. The plasma energy and colour can be far off if the moments are false.", "The lowest plasmon is taken as the first energy at which ε₁ rises through zero with an ε₂ under 2, or under 5 if that zero is sharp. The strongest peak of energy loss can lie far higher.", "The remaining notes are on the crystal's structure and ground state.", "r²SCAN puts the magnetic metals Cr, Fe and Co too low in energy beside many of their compounds, so one that has been made can seem unstable, most of all where that element is among its competing phases.", "r²SCAN can give a metal moments that are too large, or that the real one lacks, and can choose the wrong order."], "caution": "The crystal's structure or ground state is in some doubt; see the notes after the results.", "values": {"unscreened_plasma_energy_of_free_electrons_eV": 6.43, "least_unscreened_plasma_energy_over_polarisations_eV": 6.03, "polarisation_of_plasmon_and_onset": "none, as they are those of the mean ε", "lowest_plasmon_eV": 6.85, "interband_onset_eV": null, "reflectance_percent": {"450 nm": 56, "550 nm": 61, "633 nm": 60, "650 nm": 60}, "permittivity_at_633_nm": {"ε1": -4.8, "ε2": 21}, "interband_ε2": {"0.5 eV": 41, "0.75 eV": 25, "1 eV": 21, "1.25 eV": 25, "1.5 eV": 22, "2 eV": 21, "3 eV": 14, "5 eV": 5.7}, "plasmonic_quality_−ε1/ε2_at_633_nm": 0.23, "colour_CIELAB": {"L*": 82, "a*": -1, "b*": 4, "C*": 4}, "sunlight_absorbed_by_an_opaque_piece_percent": 34, "daylight_through_a_10_nm_film_percent": 22, "width_of_hyperbolic_range_eV": 0.0, "absorption_of_a_small_sphere_in_water_um2_per_um3": {"400 to 700 nm": 16, "700 to 1350 nm": 5.0}, "mean_interband_ε2_from_800_to_2500_nm": 25}, "structure": {"cell": {"a": 2.84, "c": 19.83}, "sites": [["Fe", "4e", 0, 0, 0.1469], ["Fe", "4e", 0, 0, 0.4277], ["Ni", "2a", 0, 0, 0], ["Ni", "4e", 0, 0, 0.2865]], "relaxed_in": "r²SCAN", "starting_structure": "a calculated one from the Alexandria database"}, "ground_state": {"method": "r²SCAN", "program": "dft", "energy_above_hull_meV_per_atom": 73, "magnetic_order": "ferromagnetic"}, "notes_on_the_results": {"notes": ["The free electrons' plasma energy is 6.43 eV (6.6 across c and 6.0 along c). With the transitions between bands, the lowest plasmon lies at 6.85 eV, where the mean ε₁ rises through zero and ε₂, with the free electrons' part, is 2.8. With such a loss a zero counts only if its width is under a fifth of its energy, and this one's width is 1.16 eV. By axis, the lowest plasmons are: 6.87 eV across c and 6.81 eV (a zero at 1.76 eV is too damped) along c.", "Up to 8 eV, the mean ε₂ of the transitions between bands has a local peak of 5.7 at 7.3 eV. It is already over 1 at 0.3 eV, the lowest energy that is looked at, so no onset is given. A clear window, in which it stays under 1 just above the plasmon, is looked for only where the plasmon lies under 5 eV.", "At 633 nm, depending on the polarisation, it reflects 61% across c and 57% along c, a contrast of 4 points.", "The absorption of a small sphere of it in water has no strong, clear peak between 0.5 and 5 eV, but rises to 93 μm² per μm³ by 5 eV. The sphere's plasmon needs ε₁ near −3.5 and a small ε₂.", "From 1.77 eV to 1.95 eV, ε₁ is negative for one polarisation and positive for another, and that is the widest of several such stretches. But to count as hyperbolic it has to be larger in size than ε₂ in both, and no such range is 0.05 eV wide. Within that stretch it comes nearest at 1.84 eV, where ε is −8.7 + 20i across c and 1.1 + 22i along c.", "The remaining notes are on the crystal's structure and ground state.", "Another structure of this formula, one from Alexandria in space group P-1, lies 43 meV per atom below the crystal."]}, "run_times": {"this_property": ["r²SCAN single point with independent-particle optics (7 atoms, 1,152 k-points, 132 bands, k·p interpolation between the k-points, spin-polarised): 4.4 min on 4 vCPUs (AMD EPYC)."]}}